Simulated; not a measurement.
{"formula": "CaMgGa6", "space_group": "Pmm2", "property": "plasma frequency and Fermi velocity", "method": {"name": "r²SCAN", "program": "The DFT code and BoltzTraP2 26.3.1", "known_error": "In our tests on 28 metals, its plasma frequencies missed the measured ones by 13% in the median and were mostly too high, most of all in the magnets Fe and FeSn, at 1.7 and 2.6 times the measured."}, "notes": ["BoltzTraP2 interpolated the bands from 1480 irreducible k-points. The sums over the Fermi surface are at 300 K, without spin–orbit coupling. The plasma frequency is Drude's, unscreened. All electrons are taken to have one mean free path λ, which isn't calculated. Correlations that make electrons heavier are left out."], "caution": "The crystal's structure or ground state is in some doubt; see the notes after the results.", "structure": {"cell": {"a": 4.068, "b": 5.826, "c": 6.663}, "sites": [["Ca", "1a", 0, 0, 0], ["Mg", "1d", 0.5, 0.5, 0.1223], ["Ga", "1b", 0, 0.5, 0.8042], ["Ga", "1c", 0.5, 0, 0.3371], ["Ga", "2g", 0, 0.2792, 0.4236], ["Ga", "2h", 0.5, 0.2259, 0.7059]], "relaxed_in": "r²SCAN", "starting_structure": "a calculated one from the Alexandria database"}, "values": {"plasma_frequency_eV": 5.82, "rms_fermi_velocity_1e5_m_per_s": 9.19, "resistivity_times_mean_free_path_1e-16_ohm_m2": 14.3, "lowest_plasma_frequency_eV": 3.85, "highest_plasma_frequency_eV": 7.19, "resistivity_times_mean_free_path_along_best_axis_1e-16_ohm_m2": 10.4, "resistivity_times_mean_free_path_along_worst_axis_1e-16_ohm_m2": 27.5}, "ground_state": {"method": "r²SCAN", "program": "dft", "energy_above_hull_meV_per_atom": 116, "magnetic_order": "none"}, "notes_on_the_results": {"notes": ["The plasma frequency is 7.19 eV along b, 5.92 along a and 3.85 along c, with a root mean square of 5.82. On their own k-mesh, these sums have 0.30 states per eV and atom at the Fermi level.", "The resistivity times λ is 10.4 × 10⁻¹⁶ Ω m² along b, 13.0 along a and 27.5 along c, with a harmonic mean of 14.3.", "The remaining notes are on the crystal's structure and ground state.", "The crystal's relaxation moved far from the starting structure."]}, "run_times": {"this_property": ["r²SCAN single point with band energies (8 atoms, 280 k-points, bands at 96 k-points): 20 s on 4 vCPUs (Intel Xeon).", "r²SCAN single point with band energies, 6 runs (8 atoms, 280 k-points): from 10 s (bands at 320 k-points) to 67 s (bands at 1,480 k-points) on 16 vCPUs, summing to 2.8 min.", "BoltzTraP2, band interpolation and Boltzmann transport, 4 runs (8 atoms, 5 bands): from 11 s (96 irreducible k-points) to 21 s (1,480 irreducible k-points) on 4 vCPUs (AMD EPYC), summing to 58 s.", "Together these used 51 vCPU-minutes."]}}